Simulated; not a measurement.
{"formula": "Ba6Y2Ga4O15", "space_group": "P2/c", "property": "band gap", "method": {"name": "HSE06, without phonons or spin–orbit coupling, but for the values that name the coupling", "program": "dft", "known_error": "In our tests on crystals other than halides to which it gave 4 to 6 eV, HSE06 missed 14 measured band gaps by 0.4 eV on average, nearly always too narrow, and 28 edges of absorption by as much, either way."}, "structure": {"cell": {"a": 7.956, "b": 5.973, "c": 18.48, "beta": 91.27}, "sites": [["Ba", "2e", 0, 0.2212, 0.25], ["Ba", "2f", 0.5, 0.1719, 0.25], ["Ba", "4g", 0.0268, 0.2508, 0.5904], ["Ba", "4g", 0.5005, 0.2546, 0.9209], ["Y", "4g", 0.2466, 0.2482, 0.4103], ["Ga", "4g", 0.2296, 0.2737, 0.7665], ["Ga", "4g", 0.2452, 0.2454, 0.0582], ["O", "2e", 0, 0.6976, 0.25], ["O", "4g", 0.048, 0.2666, 0.1092], ["O", "4g", 0.2325, 0.014, 0.5029], ["O", "4g", 0.2322, 0.4824, 0.9917], ["O", "4g", 0.2478, 0.0507, 0.8368], ["O", "4g", 0.2771, 0.457, 0.3094], ["O", "4g", 0.3113, 0.1675, 0.6828], ["O", "4g", 0.4671, 0.2556, 0.0903]], "relaxed_in": "r²SCAN", "starting_structure": "a calculated one from the Materials Project"}, "values": {"band_gap_eV": 5.33, "gap_type": "direct", "valence_top_at": "Γ", "conduction_bottom_at": "Γ", "least_direct_gap_eV": 5.33, "band_gap_with_spin_orbit_eV": 5.32}, "ground_state": {"method": "r²SCAN", "program": "dft", "energy_above_hull_meV_per_atom": 0, "band_gap_eV": 4.35, "magnetic_order": "none"}, "notes_on_the_results": {"notes": ["The gap with spin–orbit coupling is HSE06's, less the 0.01 eV that the coupling takes from the gap in r²SCAN on this structure."]}, "run_times": {"this_property": ["HSE06 single point with band energies (54 atoms, 8 k-points, bands at 4 k-points): 1.9 min on 32 vCPUs (AMD EPYC).", "r²SCAN+SOC single point with band energies (54 atoms, 12 k-points, with a search for the band edges over many further k-points): 63 s on 16 vCPUs (AMD EPYC).", "Together these used 78 vCPU-minutes.", "Of these, the runs added for a study of the band edges with spin–orbit coupling (methods run: r²SCAN+SOC) used 17 vCPU-minutes.", "A calculation may also rest on runs that weren't added for it."]}}